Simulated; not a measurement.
{"material": "amorphous Zr₇₀Ti₃₀ oxide", "nominal_atomic_percent": {"O": 66.67, "Ti": 10.0, "Zr": 23.33}, "how_its_cells_were_made": "The learned potential PET-MAD-S 1.6 cooled 6 melts of about 100 atoms (starting temperature 3600 to 3900 K) at 79 to 240 K/ps, with its pressure corrected to DFT's, to 45% of their starting temperature, and then to 300 K in a few ps. VASP, in r²SCAN+rVV10 without spin, then relaxed each glass's atoms and volume at 0 K. Springs kept the hot anions from pairing. So fast a quench leaves more disorder than a real glass has, and the composition may really crystallise or unmix.", "cell": "Number 3 of 6. One cell's values scatter about the glass's.", "atoms_in_the_cell": {"O": 68, "Ti": 10, "Zr": 24}, "structure": {"method": "A learned potential's quench, last relaxed in r²SCAN+rVV10 by our DFT code.", "cubic_cell_side_angstrom": 10.665, "positions_angstrom": {"O": [[6.22, 1.68, 8.77], [9.23, 3.74, 6.44], [1.24, 4.77, 5.88], [7.09, 9.62, 5.4], [0.88, 1.18, 2.54], [6.74, 6.19, 1.87], [8.98, 1.24, 8.12], [10.49, 2.74, 4.17], [7.36, 1.77, 5.98], [8.16, 7.48, 4.29], [0.28, 7.45, 5.23], [5.86, 8.38, 3.53], [4.65, 8.62, 5.88], [7.89, 6.71, 9.63], [8.51, 2.31, 2.59], [10.56, 6.83, 2.43], [2.19, 1.86, 5.0], [2.72, 4.94, 7.96], [8.1, 6.3, 6.82], [8.23, 8.38, 1.6], [3.13, 8.91, 3.52], [0.29, 1.4, 6.39], [2.23, 7.27, 1.7], [9.16, 0.43, 4.64], [2.09, 5.08, 10.42], [2.68, 7.91, 9.51], [7.45, 4.69, 3.92], [0.89, 4.26, 2.14], [7.43, 4.16, 9.37], [1.1, 9.86, 4.85], [6.8, 1.36, 0.38], [3.66, 3.93, 4.96], [3.82, 2.22, 7.69], [2.14, 10.32, 7.33], [5.82, 2.64, 3.63], [3.98, 0.69, 3.08], [1.04, 9.3, 0.78], [10.1, 9.41, 2.89], [2.42, 6.33, 4.1], [6.55, 9.62, 10.4], [3.07, 2.99, 2.76], [1.53, 2.44, 0.3], [9.23, 4.66, 1.29], [2.42, 7.4, 7.06], [4.77, 1.04, 5.57], [9.78, 5.09, 4.29], [6.5, 7.85, 7.57], [4.54, 9.99, 8.43], [9.56, 9.44, 6.77], [4.9, 4.32, 9.42], [5.28, 6.98, 9.5], [4.11, 5.42, 2.0], [7.48, 10.03, 7.99], [6.66, 0.13, 2.97], [3.4, 10.42, 0.44], [10.52, 7.34, 7.81], [9.2, 9.21, 9.81], [1.5, 2.4, 8.35], [5.13, 6.11, 4.43], [0.04, 6.48, 10.46], [9.76, 2.98, 10.04], [4.21, 2.16, 10.63], [4.56, 8.16, 1.1], [4.91, 6.22, 6.92], [6.3, 3.53, 1.3], [6.05, 3.89, 6.96], [9.49, 0.53, 0.72], [10.47, 4.87, 8.34]], "Ti": [[2.78, 8.64, 0.47], [8.19, 0.15, 6.46], [6.05, 3.16, 10.18], [6.85, 1.8, 2.22], [1.07, 5.86, 1.23], [0.3, 0.87, 4.48], [5.66, 2.22, 7.03], [2.24, 1.38, 6.91], [4.01, 2.19, 4.25], [9.92, 9.41, 0.96]], "Zr": [[8.1, 9.4, 3.52], [4.88, 9.96, 4.32], [6.44, 7.68, 0.44], [8.64, 6.1, 2.83], [9.18, 5.06, 10.02], [1.46, 6.28, 8.79], [2.94, 3.45, 9.44], [5.04, 0.27, 9.99], [1.12, 8.15, 3.53], [8.51, 3.15, 4.67], [6.39, 7.42, 5.49], [8.15, 0.37, 9.72], [10.34, 2.62, 1.3], [5.61, 4.61, 2.91], [6.34, 5.65, 8.28], [4.33, 8.12, 7.92], [3.22, 5.65, 5.94], [8.49, 8.19, 8.13], [10.02, 5.74, 6.18], [2.66, 1.39, 1.56], [0.84, 8.88, 6.65], [1.52, 3.9, 4.06], [4.1, 7.17, 2.93], [10.24, 2.75, 7.89]]}}, "density": {"method": "The volume that VASP's r²SCAN+rVV10 gave after the learned potential's quench.", "known_error": "It was 4% from the measured density (root mean square) in 45 oxide glasses and dense films.", "g_per_cm3": 5.14}, "thermal_conductivity": {"method": "Calculated by the harmonic theory of Allen and Feldman, in r²SCAN+rVV10 without spin, by our plane-wave PAW DFT code. That relaxed the cell's atoms again at its volume, to 0.003 eV/Å, and found its force constants by perturbation theory, at 500 eV and Γ. They were interpolated to 4×4×4 wavevectors, with the long-ranged forces of the Born charges. A mode's diffusivity sums its couplings to the others by the heat flux, and we gave that sum's delta function a Gaussian's standard deviation of 1.1 meV, which is four spacings of the lower half of the modes. The modes have Bose–Einstein statistics, and the structure is frozen at every temperature. Anharmonicity, the long free paths of sound waves, any electrons' heat and a film's interfaces are left out.", "known_error": "It usually reads low, and it failed its check on films. For about 55 bulk oxide glasses at room temperature, it gave a median 0.8 of the measured value, and 0.65 to 1.1 for eight in ten. About a quarter of those were measured as diffusivities, which we multiplied by our own heat capacities. For 19 oxide and nitride films the median was 0.8 too, but that range was 0.5 to 1.6, and it predicted the changes between one laboratory's films no better than assuming none. In–Zn and In–Ga–Zn oxides read 0.45 to 0.75, and no oxide of Hf or Zr could be checked. Other temperatures are nearly unchecked, and the cold values can be much lower still, as Si₃N₄'s was at 100 K.", "cautions": ["Some of these results are doubtful; see the notes after them."], "at_300_k_w_per_m_k": 1.11, "along_x_y_and_z_at_300_k_w_per_m_k": [1.11, 1.12, 1.1], "by_temperature_w_per_m_k": {"100 K": 0.507, "150 K": 0.741, "200 K": 0.909, "250 K": 1.03, "300 K": 1.11, "400 K": 1.21, "500 K": 1.27, "600 K": 1.31}, "notes_on_the_results": {"cautions": ["In this cell, some interpolated modes away from Γ are imaginary, and are left out."]}}, "dielectric_response": {"method": "Perturbation theory in r²SCAN+rVV10 by our DFT code, on a shifted 2×2×2 mesh, with the ions' part from the harmonic modes at Γ. One soft mode can dominate that part in a cell.", "known_error": "These weren't themselves checked against measurements. In 356 oxide cells both constants were a median 2% above those of a method in VASP, whose static constant erred by about 25% against measured oxides. That one was 1.6 to 1.8 times too high for five of nine films with much La or Zr, and only 0.4 to 0.6 of the four highest measured constants, those of Nb₂O₅, SrTa₂O₆, LaLuO₃ and a bismuth borate.", "electronic_dielectric_constant": 5.06, "static_dielectric_constant": 28.8, "mean_born_charges_e": {"O": -2.62, "Ti": 5.06, "Zr": 5.31}}, "notes_on_the_results": {"remarks": ["1 of the 6 melts showed Bragg peaks at first, and ended amorphous only when cooled again, faster."]}, "run_times": ["r²SCAN+rVV10 relaxation, perturbation theory with a field and Allen–Feldman sums in our DFT code (102 atoms): 559 s on 16 vCPUs (AMD EPYC)."]}